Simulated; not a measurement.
{"formula": "Ba4Ca5", "space_group": "I4/mmm", "property": "magnetic ground state among collinear orders", "method": {"name": "r²SCAN", "program": "dft", "known_error": "On metals with no moment on V to Ni or in an f shell in our tests, it told rightly whether a magnet has a net moment or is an antiferromagnet in 4 of 7, gave moments to 7 of 18 that have no magnetic order, and made weak magnets' moments several times too large. Its competing phases and elements may have used any of our builds. Put on one zero, their energies agreed within 0.13 meV per atom in nine of ten, but about one magnetic run in fifty ended in another state."}, "notes": ["The moments are spins alone, and a site's is that within a sphere whose radius is about 0.4 of its atom's shortest bond.", "A label such as Ca1 counts that element's sites, in the structure's order."], "caution": "Some of these results are doubtful; see the notes after them.", "values": {"magnetic_order": "antiferromagnetic", "kind_of_order_is_decided_in_this_method": true, "net_moment_μB_per_formula_unit": 0.0}, "structure": {"cell": {"a": 13.165, "c": 5.523}, "sites": [["Ba", "8h", 0.3353, 0.3353, 0], ["Ca", "2a", 0, 0, 0], ["Ca", "8i", 0.3461, 0, 0]], "relaxed_in": "r²SCAN", "starting_structure": "a calculated one from the Alexandria database"}, "ground_state": {"method": "r²SCAN", "program": "dft", "energy_above_hull_meV_per_atom": 34}, "notes_on_the_results": {"notes": ["By their coarse meshes of k-points, the list's energies can be several meV off.", "Spins are opposed in half of the Ba–Ba pairs at 4.21 Å and in half at 4.34 Å. The spins form (101) layers 1.7 to 3.4 Å apart, two up and two down. DFT often gives a metal weak moments that the real one lacks, so this one's may not be real.", "This is the lowest state found from five collinear starts. The list's distances and energies, per Ba, are from rougher runs with fewer k-points, on the structure relaxed from parallel spins. With the two compared states relaxed and with the full k-points, this state lies 7.9 meV per Ba below parallel spins.", "In its magnetic order, a distortion strains the crystal by up to 0.2%, which is averaged out in the structure that is given."]}}